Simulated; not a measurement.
{"formula": "Na2ScTiS4", "space_group": "P2/m", "property": "effective masses", "method": {"name": "r²SCAN without spin–orbit coupling or phonons, as the bare bands' conductivity masses, averaged over each edge's carriers at 300 K", "program": "The DFT code and BoltzTraP2 26.3.1", "known_error": "We have no test on magnets, whose masses depend strongly on the functional."}, "notes": ["A carrier's mass is the harmonic mean over directions.", "The distance to the next band is the least at one k-point, among the states within 0.1 eV of the edge.", "The moments are held in their order, which a real crystal may have lost at 300 K. Another order, even of nearly the same energy, can halve or double a heavy mass.", "The remaining notes are on the crystal's structure and ground state.", "r²SCAN can choose the wrong magnetic order, or give one to a crystal that really has none."], "caution": "Some of these results are doubtful; see the notes after them.", "structure": {"cell": {"a": 6.4, "b": 3.691, "c": 6.896, "beta": 107.91}, "sites": [["Na", "1a", 0, 0, 0], ["Na", "1e", 0.5, 0.5, 0], ["Sc", "1f", 0, 0.5, 0.5], ["Ti", "1g", 0.5, 0, 0.5], ["S", "2m", 0.2454, 0, 0.7163], ["S", "2n", 0.268, 0.5, 0.2876]], "relaxed_in": "r²SCAN", "starting_structure": "a calculated one from the Alexandria database"}, "values": {"electron_mass_mₑ": 1.1, "electron_masses_by_direction_mₑ": {"at 19° from a": 0.69, "at 19° from the normal to the ab plane": 1.4, "along b": 1.9}, "electron_density_of_states_mass_mₑ": 1.1, "effective_density_of_conduction_states_at_300_K_per_cm3": 2.9e+19, "distance_to_the_next_conduction_band_of_its_spin_eV": 0.29, "hole_mass_mₑ": 2.6, "hole_masses_by_direction_mₑ": {"along b": 1.1, "along c": 5.0, "normal to the bc plane": 40}, "hole_density_of_states_mass_mₑ": 4.9, "effective_density_of_valence_states_at_300_K_per_cm3": 2.7e+20, "distance_to_the_next_valence_band_of_its_spin_eV": 1.73}, "ground_state": {"method": "r²SCAN", "program": "dft", "energy_above_hull_meV_per_atom": 17, "magnetic_order": "antiferromagnetic"}, "notes_on_the_results": {"notes": ["The gap of these bands, 0.21 eV, is well under HSE06's, 1.73, but HSE06 can overstate the gaps of such compounds, so either may be the nearer.", "The real crystal may be a metal, without these band edges.", "The magnetic cell is twice as large as the crystal's primitive cell. That folds the bands, so the next band can be the same one, brought from another wavevector.", "The remaining notes are on the crystal's structure and ground state.", "Calculated moments can open a gap as narrow as this crystal's in one that is really a metal, as r²SCAN's do in TaSe₂, though a real gap may also be wider."]}, "run_times": {"this_property": ["r²SCAN single point with band energies, 5 runs (16 atoms, 120 k-points, spin-polarised): from 18 s (bands at 56 k-points) to 48 s (bands at 320 k-points) on 16 vCPUs (Intel Xeon), summing to 3.1 min.", "BoltzTraP2, band interpolation and Boltzmann transport (16 atoms, 6 bands, 569 irreducible k-points): 6 s on 4 vCPUs (Intel Xeon).", "Together these used 49 vCPU-minutes."]}}